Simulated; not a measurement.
{"material": "amorphous Si₁O₁.₂₂N₀.₅₂ on Si", "family": "amorphous insulators on silicon, germanium and other cubic channels", "design": {"channel": "Si", "host": "Si", "guest": "Si", "share": 0.2, "nitrogen": 0.3}, "what": "one periodic stack of amorphous Si₁O₁.₂₂N₀.₅₂ and Si(001), with two interfaces", "formula": "N30O71Si138", "method": "A stack is periodic, with two abrupt interfaces on Si(001), and has no native oxide, interlayer, hydrogen or fixed charge. The insulator has just enough extra anions to take the electrons of the faces' cut bonds. The insulator was melted and quenched between the faces by the learned potential PET-MAD, with every mass set to 25 u, under restraints that keep the channel whole, its back bonds free of anions, the anions apart and the film unpolarised. Then r²SCAN relaxed it for up to about eight steps at one k-point, with the channel's inner planes held, and lined up the two sides by the potentials at their atoms. The insulator's edges are medians over 6 cells of the glass alone, which PET-MAD quenched and r²SCAN relaxed. They are from PBE0 with 1/ε∞ of exact exchange, in one snapshot of PET-MAD's zero-point and 300 K vibrations. The channel's edges are HSE06's at r²SCAN's lattice, with the valence edge raised as spin–orbit coupling raises r²SCAN's. The code is our DFT code, but for the channel's lattice and spin–orbit shift and the glass's ε∞, which are VASP's.", "check_against_measurements": {"summary": "This method failed its check, against internal photoemission from one group on 12 channels and photoemission from seven groups on silicon. Between channels, a change in the insulator's conduction edge over the channel's valence edge was 0.68 eV off (root mean square), where 0.5 was allowed and predicting no change gives 0.70. A change of insulator was 0.69 eV off for electrons, against 0.64, and 0.87 for holes, against 0.92. Without silica, both were about twice as far off as predicting no change. Against internal photoemission, the conduction edges of insulators other than silica lay 0.5 eV too low on silicon, on average, and 0.5 eV too high on germanium. Barriers for holes were 0.7 eV too high on average, and Al₂O₃'s and HfO₂'s on silicon 0.9 to 2.3 eV too high. Nine of the alloy channels weren't compared, SiGe among them. The channel's gap, which the barrier for electrons subtracts, is unchecked, as are the density, the permittivity and the bonds.", "properties": {}}, "caveats": ["The potential feels no long-range field, and it sets where the ions near the interface end up, and so the interface's dipole. Melting eight pairs again in r²SCAN moved their mean barriers by up to 0.7 eV, and the standard errors leave that out.", "A stack has a gap if r²SCAN gives it over 0.3 eV at its one k-point. The others are averaged in, and the mean is unsound if they are the majority.", "By our own rule, a cell is partly crystallised if its cations' strongest Bragg peak is over half a perfect crystal's. Glassy ones have 0.15 to 0.4 of it, and some lie between.", "The hybrid's gaps of these glasses can miss those of real films by about 2 eV either way. Silica's is 9.9 eV against a measured 8.9 (Afanas'ev and Stesmans, 2000)."], "against_photoemission": "This very pair wasn't compared. In the check's SiO₂ on Si, the insulator's conduction edge over the channel's valence edge is 0.11 eV below the median of 3 series of measurements (whose values span 0.2 eV), and the barrier for holes is 1.13 eV above the median of 5 series of measurements (whose values span 0.5 eV). Nitrogen moves the valence edge, and this design may miss by another amount.", "this_stack": {"electron_barrier_ev": 2.692, "hole_barrier_ev": 2.767, "r2scan_gap_at_one_k_point_ev": 0.107}, "mean_of_all_stacks": {"electron_barrier_ev": 2.329, "hole_barrier_ev": 3.129, "percent_with_a_gap": 60.0}, "partly_crystallised": false, "strongest_bragg_peak_of_the_cations": 0.168, "mean_atom_of_the_channel_faces": {"bonds_to_insulator_anions": 2.062, "bonds_to_insulator_cations": 0.188, "bonds_along_the_face": 0.0, "share_with_under_four_bonds": 0.0}, "largest_force_left_ev_angstrom": 0.202, "quench_ps": 13.8, "structure_from_learned_potential": {"lattice_angstrom": [[10.88, 0.0, 0.0], [0.0, 10.88, 0.0], [0.0, 0.0, 32.118]], "sites_fractional": [["Si", 0.9716, 0.9945, 0.4255], ["Si", 0.2956, 0.2733, 0.4304], ["Si", 0.9973, 0.4643, 0.4214], ["Si", 0.2672, 0.8018, 0.4245], ["Si", 0.4863, 0.002, 0.4175], ["Si", 0.7579, 0.27, 0.4165], ["Si", 0.4764, 0.5038, 0.4195], ["Si", 0.8125, 0.7501, 0.4408], ["Si", 0.138, 0.3573, 0.383], ["Si", 0.3796, 0.141, 0.379], ["Si", 0.1196, 0.8929, 0.3828], ["Si", 0.3566, 0.6371, 0.3816], ["Si", 0.623, 0.3936, 0.3798], ["Si", 0.8684, 0.1246, 0.3794], ["Si", 0.6194, 0.8569, 0.392], ["Si", 0.8889, 0.6249, 0.3861], ["Si", 0.0021, 0.2467, 0.3389], ["Si", 0.2512, 0.0085, 0.3392], ["Si", 0.0055, 0.7532, 0.3407], ["Si", 0.245, 0.499, 0.3396], ["Si", 0.5071, 0.2589, 0.3375], ["Si", 0.744, 0.9876, 0.3419], ["Si", 0.499, 0.7482, 0.341], ["Si", 0.758, 0.5098, 0.3397], ["Si", 0.125, 0.125, 0.2964], ["Si", 0.375, 0.375, 0.2964], ["Si", 0.125, 0.625, 0.2964], ["Si", 0.375, 0.875, 0.2964], ["Si", 0.625, 0.125, 0.2964], ["Si", 0.875, 0.375, 0.2964], ["Si", 0.625, 0.625, 0.2964], ["Si", 0.875, 0.875, 0.2964], ["Si", 0.0, 0.0, 0.2541], ["Si", 0.25, 0.25, 0.2541], ["Si", 0.0, 0.5, 0.2541], ["Si", 0.25, 0.75, 0.2541], ["Si", 0.5, 0.0, 0.2541], ["Si", 0.75, 0.25, 0.2541], ["Si", 0.5, 0.5, 0.2541], ["Si", 0.75, 0.75, 0.2541], ["Si", 0.125, 0.375, 0.2117], ["Si", 0.375, 0.125, 0.2117], ["Si", 0.125, 0.875, 0.2117], ["Si", 0.375, 0.625, 0.2117], ["Si", 0.625, 0.375, 0.2117], ["Si", 0.875, 0.125, 0.2117], ["Si", 0.625, 0.875, 0.2117], ["Si", 0.875, 0.625, 0.2117], ["Si", 0.0, 0.25, 0.1694], ["Si", 0.25, 0.0, 0.1694], ["Si", 0.0, 0.75, 0.1694], ["Si", 0.25, 0.5, 0.1694], ["Si", 0.5, 0.25, 0.1694], ["Si", 0.75, 0.0, 0.1694], ["Si", 0.5, 0.75, 0.1694], ["Si", 0.75, 0.5, 0.1694], ["Si", 0.125, 0.125, 0.127], ["Si", 0.375, 0.375, 0.127], ["Si", 0.125, 0.625, 0.127], ["Si", 0.375, 0.875, 0.127], ["Si", 0.625, 0.125, 0.127], ["Si", 0.875, 0.375, 0.127], ["Si", 0.625, 0.625, 0.127], ["Si", 0.875, 0.875, 0.127], ["Si", 0.9995, 0.9989, 0.0849], ["Si", 0.2496, 0.252, 0.0828], ["Si", 0.0008, 0.4983, 0.0833], ["Si", 0.2528, 0.7494, 0.0865], ["Si", 0.5025, 0.9949, 0.0854], ["Si", 0.7523, 0.2479, 0.0837], ["Si", 0.5013, 0.4937, 0.0846], ["Si", 0.7559, 0.7476, 0.0846], ["Si", 0.1226, 0.3774, 0.0382], ["Si", 0.3729, 0.1128, 0.0439], ["Si", 0.1337, 0.8778, 0.0454], ["Si", 0.3755, 0.6243, 0.0451], ["Si", 0.6231, 0.3668, 0.0407], ["Si", 0.877, 0.1214, 0.041], ["Si", 0.6289, 0.87, 0.0432], ["Si", 0.8828, 0.6293, 0.04], ["Si", 0.0356, 0.2041, 0.9994], ["Si", 0.243, 0.0, 0.9978], ["Si", 0.0202, 0.7609, 0.0001], ["Si", 0.2256, 0.5432, 0.0007], ["Si", 0.5045, 0.2206, 0.0011], ["Si", 0.7255, 0.0175, 0.0008], ["Si", 0.5291, 0.7153, 0.0044], ["Si", 0.7377, 0.5116, 0.0021], ["Si", 0.2587, 0.3965, 0.5589], ["Si", 0.1322, 0.5024, 0.5104], ["O", 0.6443, 0.9575, 0.522], ["Si", 0.6958, 0.082, 0.701], ["N", 0.6967, 0.1749, 0.6609], ["O", 0.8783, 0.3692, 0.44], ["O", 0.4009, 0.18, 0.7768], ["O", 0.9781, 0.8857, 0.6209], ["Si", 0.1527, 0.773, 0.5199], ["Si", 0.6353, 0.882, 0.6368], ["Si", 0.2988, 0.9197, 0.7777], ["O", 0.5073, 0.9565, 0.9177], ["N", 0.458, 0.9391, 0.763], ["O", 0.0446, 0.1842, 0.8738], ["O", 0.7665, 0.5138, 0.8807], ["O", 0.1294, 0.1089, 0.5362], ["N", 0.3966, 0.3863, 0.4469], ["N", 0.3737, 0.0238, 0.5185], ["Si", 0.9728, 0.7348, 0.6199], ["Si", 0.3446, 0.8698, 0.5107], ["Si", 0.9227, 0.1192, 0.8555], ["O", 0.2769, 0.1759, 0.7011], ["Si", 0.5691, 0.2213, 0.6412], ["Si", 0.065, 0.4942, 0.8649], ["N", 0.6229, 0.7346, 0.7585], ["N", 0.5305, 0.4116, 0.53], ["Si", 0.661, 0.497, 0.5385], ["Si", 0.3291, 0.3589, 0.9359], ["O", 0.0998, 0.6608, 0.616], ["Si", 0.4725, 0.4279, 0.8522], ["Si", 0.4079, 0.8532, 0.9305], ["Si", 0.3313, 0.0727, 0.6698], ["O", 0.5931, 0.1023, 0.8184], ["Si", 0.5757, 0.709, 0.4848], ["Si", 0.6725, 0.8141, 0.8025], ["N", 0.2233, 0.5386, 0.7616], ["O", 0.7543, 0.5406, 0.7089], ["O", 0.9322, 0.2464, 0.5134], ["Si", 0.9421, 0.7219, 0.5255], ["O", 0.2992, 0.9209, 0.9567], ["O", 0.4037, 0.6855, 0.8032], ["Si", 0.054, 0.276, 0.9134], ["Si", 0.1539, 0.5312, 0.7161], ["O", 0.795, 0.4529, 0.9587], ["O", 0.759, 0.7009, 0.8299], ["Si", 0.3828, 0.8275, 0.6528], ["Si", 0.47, 0.7129, 0.8483], ["O", 0.2663, 0.4759, 0.6023], ["O", 0.9104, 0.0062, 0.8883], ["N", 0.7272, 0.9638, 0.6029], ["O", 0.1194, 0.7864, 0.8966], ["O", 0.7275, 0.2356, 0.4663], ["O", 0.1891, 0.6822, 0.8283], ["O", 0.6153, 0.1542, 0.8987], ["Si", 0.7138, 0.6741, 0.5802], ["O", 0.4515, 0.1273, 0.6501], ["O", 0.9612, 0.8512, 0.9618], ["N", 0.5431, 0.5726, 0.8547], ["Si", 0.2372, 0.4096, 0.7945], ["O", 0.1119, 0.3925, 0.5455], ["O", 0.7105, 0.5144, 0.7915], ["O", 0.9678, 0.596, 0.8476], ["O", 0.3339, 0.7056, 0.6283], ["N", 0.2904, 0.4979, 0.5177], ["O", 0.1628, 0.5574, 0.8971], ["Si", 0.872, 0.9236, 0.5867], ["Si", 0.6153, 0.0477, 0.9334], ["N", 0.7826, 0.9107, 0.7872], ["Si", 0.5307, 0.0524, 0.5091], ["O", 0.9066, 0.6787, 0.6608], ["O", 0.1992, 0.2978, 0.9226], ["O", 0.0019, 0.0565, 0.4705], ["N", 0.5076, 0.577, 0.4671], ["O", 0.974, 0.2463, 0.9545], ["Si", 0.8726, 0.9069, 0.9244], ["N", 0.6577, 0.7706, 0.442], ["O", 0.9769, 0.807, 0.8179], ["O", 0.4743, 0.8054, 0.5027], ["O", 0.4019, 0.3975, 0.8941], ["O", 0.8241, 0.0987, 0.7285], ["N", 0.2816, 0.9346, 0.6679], ["Si", 0.7258, 0.6142, 0.7529], ["N", 0.7477, 0.9679, 0.9484], ["O", 0.2495, 0.2044, 0.4735], ["N", 0.6467, 0.924, 0.6907], ["O", 0.6325, 0.6137, 0.9907], ["O", 0.2302, 0.5512, 0.6761], ["O", 0.5978, 0.1266, 0.7367], ["Si", 0.5167, 0.0858, 0.775], ["N", 0.2359, 0.8015, 0.477], ["N", 0.1369, 0.6642, 0.9771], ["N", 0.5315, 0.3311, 0.6103], ["O", 0.5694, 0.8235, 0.8387], ["Si", 0.8904, 0.6047, 0.7034], ["N", 0.8676, 0.741, 0.5747], ["O", 0.4729, 0.7533, 0.9596], ["O", 0.798, 0.2036, 0.8532], ["O", 0.4213, 0.2709, 0.9616], ["Si", 0.8793, 0.027, 0.7671], ["O", 0.4914, 0.8861, 0.6236], ["Si", 0.707, 0.0494, 0.557], ["O", 0.2613, 0.82, 0.5512], ["O", 0.8574, 0.6941, 0.4863], ["N", 0.1397, 0.1027, 0.986], ["Si", 0.9876, 0.106, 0.5178], ["O", 0.8776, 0.8828, 0.4372], ["O", 0.2178, 0.038, 0.764], ["Si", 0.2662, 0.6742, 0.7855], ["Si", 0.9024, 0.7278, 0.8516], ["Si", 0.426, 0.4651, 0.4933], ["Si", 0.2336, 0.5999, 0.6267], ["O", 0.1332, 0.4183, 0.8294], ["Si", 0.5013, 0.2858, 0.5626], ["Si", 0.9118, 0.8166, 0.7721], ["O", 0.7182, 0.5247, 0.5858], ["O", 0.2625, 0.906, 0.828], ["Si", 0.2698, 0.1475, 0.5206], ["N", 0.8754, 0.6825, 0.7495], ["N", 0.9782, 0.4023, 0.8955], ["Si", 0.5467, 0.8436, 0.7256], ["O", 0.6721, 0.7389, 0.6236], ["O", 0.9456, 0.0935, 0.8059], ["N", 0.8737, 0.0392, 0.5502], ["O", 0.3728, 0.4179, 0.8141], ["N", 0.0749, 0.6382, 0.5277], ["N", 0.3674, 0.7683, 0.8853], ["Si", 0.2724, 0.1705, 0.7516], ["O", 0.8498, 0.7899, 0.8927], ["O", 0.0113, 0.5119, 0.7101], ["Si", 0.6932, 0.5574, 0.8403], ["O", 0.452, 0.771, 0.6954], ["N", 0.6466, 0.657, 0.5309], ["O", 0.0224, 0.8511, 0.5246], ["O", 0.2006, 0.2949, 0.7652], ["O", 0.9788, 0.9256, 0.7473], ["O", 0.5892, 0.3354, 0.8448], ["O", 0.7784, 0.436, 0.5137], ["O", 0.3052, 0.4813, 0.9629], ["O", 0.5381, 0.073, 0.4593], ["Si", 0.8309, 0.3216, 0.4884], ["Si", 0.8695, 0.4927, 0.9177], ["Si", 0.6491, 0.1984, 0.8526], ["N", 0.6056, 0.1123, 0.982], ["Si", 0.2284, 0.793, 0.8607], ["O", 0.9499, 0.6163, 0.9298], ["O", 0.2448, 0.7928, 0.7561], ["N", 0.3374, 0.2594, 0.5532], ["Si", 0.0958, 0.66, 0.9263], ["N", 0.5889, 0.157, 0.5461], ["O", 0.3777, 0.9043, 0.4299], ["O", 0.0685, 0.4806, 0.466]]}, "structure_after_r2scan": {"lattice_angstrom": [[10.88, 0.0, 0.0], [0.0, 10.88, 0.0], [0.0, 0.0, 32.118]], "sites_fractional": [["Si", 0.9717, 0.9974, 0.4245], ["Si", 0.2946, 0.2764, 0.4298], ["Si", 0.9989, 0.4664, 0.4213], ["Si", 0.2692, 0.8061, 0.423], ["Si", 0.4895, 0.0047, 0.4161], ["Si", 0.7588, 0.2718, 0.4152], ["Si", 0.4757, 0.5067, 0.4184], ["Si", 0.8145, 0.7515, 0.4394], ["Si", 0.1385, 0.3594, 0.3824], ["Si", 0.3801, 0.1442, 0.3785], ["Si", 0.12, 0.8956, 0.3822], ["Si", 0.3567, 0.64, 0.3808], ["Si", 0.6229, 0.3959, 0.3796], ["Si", 0.8688, 0.1258, 0.3783], ["Si", 0.6201, 0.8579, 0.3908], ["Si", 0.8913, 0.6256, 0.3853], ["Si", 0.0028, 0.2482, 0.3383], ["Si", 0.2528, 0.0098, 0.3387], ["Si", 0.0065, 0.7551, 0.34], ["Si", 0.2464, 0.5001, 0.339], ["Si", 0.5081, 0.2604, 0.337], ["Si", 0.7434, 0.9869, 0.3415], ["Si", 0.5002, 0.7495, 0.3402], ["Si", 0.7593, 0.51, 0.3392], ["Si", 0.125, 0.125, 0.2964], ["Si", 0.375, 0.375, 0.2964], ["Si", 0.125, 0.625, 0.2964], ["Si", 0.375, 0.875, 0.2964], ["Si", 0.625, 0.125, 0.2964], ["Si", 0.875, 0.375, 0.2964], ["Si", 0.625, 0.625, 0.2964], ["Si", 0.875, 0.875, 0.2964], ["Si", 0.0, 0.0, 0.2541], ["Si", 0.25, 0.25, 0.2541], ["Si", 0.0, 0.5, 0.2541], ["Si", 0.25, 0.75, 0.2541], ["Si", 0.5, 0.0, 0.2541], ["Si", 0.75, 0.25, 0.2541], ["Si", 0.5, 0.5, 0.2541], ["Si", 0.75, 0.75, 0.2541], ["Si", 0.125, 0.375, 0.2117], ["Si", 0.375, 0.125, 0.2117], ["Si", 0.125, 0.875, 0.2117], ["Si", 0.375, 0.625, 0.2117], ["Si", 0.625, 0.375, 0.2117], ["Si", 0.875, 0.125, 0.2117], ["Si", 0.625, 0.875, 0.2117], ["Si", 0.875, 0.625, 0.2117], ["Si", 0.0, 0.25, 0.1694], ["Si", 0.25, 0.0, 0.1694], ["Si", 0.0, 0.75, 0.1694], ["Si", 0.25, 0.5, 0.1694], ["Si", 0.5, 0.25, 0.1694], ["Si", 0.75, 0.0, 0.1694], ["Si", 0.5, 0.75, 0.1694], ["Si", 0.75, 0.5, 0.1694], ["Si", 0.125, 0.125, 0.127], ["Si", 0.375, 0.375, 0.127], ["Si", 0.125, 0.625, 0.127], ["Si", 0.375, 0.875, 0.127], ["Si", 0.625, 0.125, 0.127], ["Si", 0.875, 0.375, 0.127], ["Si", 0.625, 0.625, 0.127], ["Si", 0.875, 0.875, 0.127], ["Si", 0.9989, 0.9988, 0.0844], ["Si", 0.2494, 0.2511, 0.0824], ["Si", 0.0009, 0.4979, 0.0829], ["Si", 0.2516, 0.7496, 0.0862], ["Si", 0.5016, 0.9953, 0.0852], ["Si", 0.7511, 0.2477, 0.0833], ["Si", 0.5006, 0.4932, 0.0843], ["Si", 0.7544, 0.7474, 0.0843], ["Si", 0.1197, 0.3743, 0.0373], ["Si", 0.3699, 0.1095, 0.0431], ["Si", 0.1309, 0.8754, 0.0442], ["Si", 0.3726, 0.6227, 0.0447], ["Si", 0.6194, 0.364, 0.0396], ["Si", 0.8743, 0.1202, 0.0399], ["Si", 0.6249, 0.8677, 0.0425], ["Si", 0.879, 0.6268, 0.0396], ["Si", 0.0341, 0.2016, 0.9986], ["Si", 0.2406, 0.9952, 0.9963], ["Si", 0.0163, 0.7554, 1.0], ["Si", 0.2233, 0.5393, 0.9999], ["Si", 0.501, 0.2164, 0.0005], ["Si", 0.7217, 0.0142, 0.0], ["Si", 0.5254, 0.7118, 0.0035], ["Si", 0.7338, 0.5093, 0.0014], ["Si", 0.2602, 0.4047, 0.5605], ["Si", 0.1331, 0.5059, 0.5104], ["O", 0.6455, 0.96, 0.5205], ["Si", 0.6835, 0.0793, 0.702], ["N", 0.6863, 0.17, 0.6611], ["O", 0.8797, 0.3701, 0.4384], ["O", 0.3944, 0.1598, 0.785], ["O", 0.9772, 0.8889, 0.62], ["Si", 0.1539, 0.7781, 0.5186], ["Si", 0.6319, 0.8851, 0.6362], ["Si", 0.2939, 0.9046, 0.7768], ["O", 0.5036, 0.9457, 0.9174], ["N", 0.4556, 0.9272, 0.7624], ["O", 0.041, 0.1797, 0.8735], ["O", 0.7614, 0.5076, 0.8793], ["O", 0.1306, 0.1126, 0.5351], ["N", 0.3942, 0.3915, 0.4454], ["N", 0.3754, 0.03, 0.5163], ["Si", 0.9731, 0.7368, 0.6204], ["Si", 0.3456, 0.8758, 0.5092], ["Si", 0.9187, 0.1145, 0.856], ["O", 0.2976, 0.1718, 0.7074], ["Si", 0.5641, 0.2251, 0.6404], ["Si", 0.0608, 0.4912, 0.8639], ["N", 0.62, 0.7267, 0.7561], ["N", 0.5317, 0.415, 0.5278], ["Si", 0.6615, 0.5008, 0.5367], ["Si", 0.326, 0.3553, 0.9353], ["O", 0.0982, 0.6672, 0.6108], ["Si", 0.4676, 0.419, 0.851], ["Si", 0.4007, 0.8443, 0.929], ["Si", 0.3352, 0.0772, 0.672], ["O", 0.6028, 0.0932, 0.8161], ["Si", 0.5753, 0.7126, 0.4831], ["Si", 0.6656, 0.805, 0.8008], ["N", 0.2175, 0.5218, 0.7588], ["O", 0.7545, 0.5394, 0.7062], ["O", 0.9335, 0.2484, 0.5119], ["Si", 0.9429, 0.7273, 0.5249], ["O", 0.2932, 0.9164, 0.9549], ["O", 0.394, 0.6769, 0.8016], ["Si", 0.0503, 0.2738, 0.9126], ["Si", 0.1613, 0.4647, 0.706], ["O", 0.7892, 0.4507, 0.9579], ["O", 0.7538, 0.6945, 0.8288], ["Si", 0.3802, 0.8317, 0.6503], ["Si", 0.4622, 0.7028, 0.8459], ["O", 0.2666, 0.4844, 0.603], ["O", 0.9073, 0.0006, 0.8884], ["N", 0.7263, 0.967, 0.6019], ["O", 0.114, 0.7795, 0.8952], ["O", 0.7297, 0.2359, 0.4646], ["O", 0.1824, 0.6718, 0.8264], ["O", 0.606, 0.1431, 0.8969], ["Si", 0.7139, 0.6792, 0.5784], ["O", 0.437, 0.1435, 0.6447], ["O", 0.9576, 0.8445, 0.9614], ["N", 0.5384, 0.5635, 0.8519], ["Si", 0.2302, 0.4042, 0.7934], ["O", 0.1135, 0.3979, 0.5458], ["O", 0.7097, 0.5092, 0.7896], ["O", 0.9617, 0.5922, 0.847], ["O", 0.3307, 0.7153, 0.6234], ["N", 0.2908, 0.5018, 0.5172], ["O", 0.1578, 0.5523, 0.8969], ["Si", 0.8716, 0.9275, 0.5867], ["Si", 0.6096, 0.0395, 0.9326], ["N", 0.775, 0.902, 0.7859], ["Si", 0.5328, 0.0559, 0.5075], ["O", 0.9025, 0.6835, 0.6598], ["O", 0.1958, 0.2955, 0.9218], ["O", 0.0021, 0.0592, 0.4695], ["N", 0.5063, 0.5813, 0.4654], ["O", 0.9711, 0.2426, 0.9539], ["Si", 0.8681, 0.9004, 0.924], ["N", 0.6586, 0.7715, 0.4394], ["O", 0.9702, 0.8038, 0.817], ["O", 0.4751, 0.8121, 0.4997], ["O", 0.4027, 0.3917, 0.8944], ["O", 0.8077, 0.0984, 0.731], ["N", 0.283, 0.9416, 0.6652], ["Si", 0.7263, 0.6082, 0.7505], ["N", 0.7432, 0.9618, 0.948], ["O", 0.2493, 0.2087, 0.4729], ["N", 0.6421, 0.9225, 0.6899], ["O", 0.6307, 0.6129, 0.9892], ["O", 0.2138, 0.585, 0.6776], ["O", 0.5768, 0.1228, 0.7347], ["Si", 0.5118, 0.0736, 0.7761], ["N", 0.2374, 0.8059, 0.4755], ["N", 0.1312, 0.6581, 0.9768], ["N", 0.5452, 0.3351, 0.6075], ["O", 0.5621, 0.8138, 0.8367], ["Si", 0.8968, 0.597, 0.702], ["N", 0.8668, 0.7465, 0.5732], ["O", 0.4639, 0.7457, 0.9592], ["O", 0.7947, 0.1998, 0.8548], ["O", 0.4153, 0.2651, 0.9616], ["Si", 0.8683, 0.0212, 0.7677], ["O", 0.4905, 0.893, 0.6213], ["Si", 0.707, 0.0516, 0.5561], ["O", 0.2616, 0.8293, 0.5493], ["O", 0.8591, 0.6996, 0.4851], ["N", 0.1397, 0.1018, 0.9857], ["Si", 0.9886, 0.1077, 0.5172], ["O", 0.8776, 0.885, 0.4347], ["O", 0.2141, 0.023, 0.7625], ["Si", 0.256, 0.6561, 0.7817], ["Si", 0.8966, 0.7235, 0.8506], ["Si", 0.425, 0.4696, 0.4924], ["Si", 0.2298, 0.609, 0.6293], ["O", 0.1291, 0.4124, 0.83], ["Si", 0.5041, 0.2899, 0.5612], ["Si", 0.908, 0.811, 0.7707], ["O", 0.7213, 0.5296, 0.5832], ["O", 0.2558, 0.8961, 0.8269], ["Si", 0.2711, 0.1539, 0.5204], ["N", 0.8734, 0.6784, 0.7478], ["N", 0.9734, 0.3988, 0.8948], ["Si", 0.5422, 0.8355, 0.7244], ["O", 0.6679, 0.7426, 0.6209], ["O", 0.9358, 0.0867, 0.8065], ["N", 0.8744, 0.0418, 0.5494], ["O", 0.3667, 0.4058, 0.8145], ["N", 0.0755, 0.6436, 0.5249], ["N", 0.3619, 0.7596, 0.8839], ["Si", 0.2699, 0.1587, 0.757], ["O", 0.8441, 0.7857, 0.8918], ["O", 0.0079, 0.5046, 0.7045], ["Si", 0.689, 0.5501, 0.8384], ["O", 0.4511, 0.77, 0.6914], ["N", 0.6468, 0.6608, 0.5287], ["O", 0.0234, 0.8564, 0.5226], ["O", 0.1932, 0.2735, 0.7727], ["O", 0.9687, 0.9249, 0.7462], ["O", 0.5845, 0.3256, 0.8434], ["O", 0.7779, 0.4392, 0.511], ["O", 0.3032, 0.4784, 0.9622], ["O", 0.542, 0.0752, 0.4576], ["Si", 0.8313, 0.3226, 0.4874], ["Si", 0.8643, 0.4888, 0.9166], ["Si", 0.6465, 0.1909, 0.8519], ["N", 0.6012, 0.1074, 0.9808], ["Si", 0.2225, 0.7814, 0.8586], ["O", 0.9442, 0.6126, 0.9289], ["O", 0.2392, 0.7815, 0.7544], ["N", 0.3393, 0.2664, 0.5523], ["Si", 0.0905, 0.6549, 0.9255], ["N", 0.5908, 0.1608, 0.5438], ["O", 0.3786, 0.9091, 0.4275], ["O", 0.068, 0.48, 0.4661]]}, "definitions": "The barrier for holes is the channel's valence edge less the insulator's, and that for electrons is the insulator's conduction edge less the channel's. By our own rule, the glass's valence edge passes over one filled level for every 20 anions, which in oxides usually puts it 0.2 to 0.7 eV under the highest, and with nitrogen can put it further. Its conduction edge passes over up to as many empty levels that are spread over fewer than ten atoms.", "run_times": ["r²SCAN and HSE06 on the channel's crystal in our DFT code (8 atoms): 26 s on 16 vCPUs (Intel Xeon).", "melt, quench and vibrations of the glass with PET-MAD, 6 runs (118 atoms): 2,823 to 2,901 s each on 4 vCPUs (AMD EPYC).", "r²SCAN relaxation of the glass in our DFT code, 6 runs (118 atoms): 81 to 374 s each on 16 vCPUs (AMD EPYC, Intel Xeon).", "levels of the glass in our DFT code, once with HSE06 and twice with dielectric-dependent PBE0, 6 runs (118 atoms): 159 to 203 s each on 16 vCPUs (AMD EPYC).", "melt and quench of the insulator on the channel with PET-MAD, 10 runs (239 atoms): 878 to 1,660 s each on 16 vCPUs (AMD EPYC).", "r²SCAN relaxation of the stack in our DFT code, 10 runs (239 atoms): 88 to 274 s each on 16 vCPUs (AMD EPYC, Intel Xeon)."]}